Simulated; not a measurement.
{"formula": "Co3Ni4", "space_group": "I4/mmm", "property": "surface energy and work function", "of": {"face": "(1 0 1)", "termination": "Ni, with Co at 0.35 Å, Ni at 0.70 Å, Co at 1.05 Å, Ni at 1.40 Å and Co at 1.75 Å beneath it as cut"}, "method": {"name": "r²SCAN on a slab", "program": "dft", "known_error": "In our r²SCAN tests on four faces of Fe and Ni, work functions were 0.25 to 1.0 eV too low, and Fe's mean surface energy matched measurement; other magnets' are untested."}, "notes": ["The slab was started in the crystal's magnetic order, and no other was tried at the face.", "The surface stress is rough: in our test on one face of a metal, it went from 0.8 to 1.9 N/m with the mesh and the thickness.", "The moments are sizes, for each element's outermost atoms, however deep those lie. Each is within a sphere whose radius is about 0.4 of its atom's shortest bond, so a change in that bond at the face changes the value by that alone.", "The slab is bare and stoichiometric. A learned potential (PET-OMat) chose its cut and starting positions, from which r²SCAN relaxed it. A reconstruction may have been missed, and no other thickness was tried.", "The remaining notes are on the crystal's structure and ground state.", "r²SCAN puts the magnetic metals Cr, Fe and Co too low in energy beside many of their compounds, so one that has been made can seem unstable, most of all where that element is among its competing phases.", "r²SCAN can give a metal moments that are too large, or that the real one lacks, and can choose the wrong order."], "structure": {"cell": {"a": 2.459, "c": 24.513}, "sites": [["Co", "2a", 0, 0, 0], ["Co", "4e", 0, 0, 0.2855], ["Ni", "4e", 0, 0, 0.1434], ["Ni", "4e", 0, 0, 0.4287]], "relaxed_in": "r²SCAN", "starting_structure": "a calculated one from the Alexandria database", "slab": {"atoms": 35, "thickness_A": 12.2, "surface_cell": {"a": 2.46, "b": 12.38, "gamma": 95.7}}}, "values": {"surface_energy_J_per_m2": 2.57, "work_function_eV": 4.38, "tensile_surface_stress_averaged_over_directions_N_per_m": 1.5, "outer_atoms_move_out_from_slab_middle_A": {"Ni": -0.1}, "moment_within_spheres_of_topmost_atoms_μB": {"Ni": 0.87, "Co": 2.07}, "their_moment_within_spheres_in_the_crystal_μB": {"Ni": 0.75, "Co": 1.97}}, "ground_state": {"method": "r²SCAN", "program": "dft", "energy_above_hull_meV_per_atom": 19, "magnetic_order": "ferromagnetic"}, "notes_on_the_results": {"notes": ["The cut breaks 26.4 Co–Ni (2.46 Å), 26.4 Ni–Ni (2.46 to 2.48 Å) and 16.5 Co–Co (2.46 Å) bonds per nm², for the two new faces together."]}, "run_times": {"this_property": ["The learned potential PET-OMat, first guess at the structure, which DFT may not use (7 atoms): 9 s on 4 vCPUs (Intel Xeon).", "The learned potential PET-OMat, screening and relaxations of candidate slabs, 3 runs (at most 96 atoms): from 24 s (1 face) to 57 s (14 faces) on 16 vCPUs (AMD EPYC), summing to 1.9 min.", "r²SCAN relaxation in a fixed cell (42 atoms, 45 k-points, spin-polarised, cell with vacuum, 4 steps): 8 s on one H100 GPU.", "r²SCAN relaxation in a fixed cell (7 atoms, 225 k-points, spin-polarised, cell with vacuum, 4 steps): 42 s on 4 vCPUs (Intel Xeon 6975P-C).", "r²SCAN relaxation in a fixed cell (35 atoms, 45 k-points, spin-polarised, cell with vacuum, 4 steps): 4.0 min on 16 vCPUs (Intel Xeon).", "r²SCAN single point, 2 runs (spin-polarised): 8 s (7 atoms, 2,904 k-points) and 9 s (42 atoms, 88 k-points, cell with vacuum) on one H100 GPU.", "r²SCAN single point, 2 runs (7 atoms, spin-polarised): 44 s (484 k-points, cell with vacuum) and 85 s (2,904 k-points) on 4 vCPUs.", "r²SCAN single point, 2 runs (spin-polarised): 2.9 min (7 atoms, 2,970 k-points) and 13 min (35 atoms, 110 k-points, cell with vacuum) on 16 vCPUs (Intel Xeon).", "Together these used 6.1 vCPU-hours and 25 s of an H100.", "These runs were for 3 cuts of its faces together."]}}